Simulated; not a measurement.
{"formula": "Ti4VPd", "space_group": "C2/m", "property": "pair of antisites", "of": {"defect": "Pd and V on each other's sites", "charge": 0}, "method": {"name": "r²SCAN supercell, relaxed in a fixed cell", "program": "dft", "known_error": "It wasn't checked against measurement; in our tests larger cells changed it by up to 0.52 eV, and may change it by more where the two atoms aren't neighbours or leave their sites."}, "notes": ["Two nearby atoms of unlike elements, from among Pd, Ti and V, were exchanged in an antiferromagnetic supercell of 48 atoms that repeats every 9.4 Å, and all atoms were relaxed in the fixed cell.", "An element's sites are numbered in the order in which the structure lists them.", "The remaining notes are on the crystal's structure and ground state.", "r²SCAN can give a metal moments that are too large, or that the real one lacks, and can choose the wrong order."], "structure": {"cell": {"a": 10.392, "b": 3.142, "c": 6.213, "beta": 107.44}, "sites": [["Ti", "4i", 0.335, 0, 0.1657], ["Ti", "4i", 0.3367, 0, 0.6699], ["V", "2a", 0, 0, 0], ["Pd", "2c", 0, 0, 0.5]], "relaxed_in": "r²SCAN", "starting_structure": "a calculated one from the Alexandria database"}, "values": {"energy_to_exchange_two_nearby_atoms_eV": 0.33}, "ground_state": {"method": "r²SCAN", "program": "dft", "energy_above_hull_meV_per_atom": 0, "magnetic_order": "antiferromagnetic"}, "notes_on_the_results": {"notes": ["The cheapest pair is Pd–V (3.11 Å), whose exchange takes 0.33 eV.", "The mean distance to the atoms that were nearest to each site goes from 2.75 to 2.75 Å with V on Pd's site (8 Ti) and from 2.74 to 2.75 Å with Pd on V's site (8 Ti).", "The exchanged atoms' moments: V +2.2 μB, against +2.2 on its own site. Each is counted in a sphere whose size follows the atom's shortest bond, so part of a change can come from that. It has a net moment of 0.28 μB.", "A learned potential (PET-OMat) gave DFT its first guesses, and found no other low minimum by pushing the atoms around this pair, leaving aside any in which it goes back. Also relaxed: Ti2–V (2.73 Å), 0.22 eV higher; Ti1–V (2.74 Å), 0.23 eV higher; Pd–Ti2 (2.74 Å), 0.81 eV higher; Pd–Ti1 (2.75 Å), 0.86 eV higher. That comparison is only on the relaxation's coarser k-points."]}, "run_times": {"this_property": ["The learned potential PET-OMat, relaxations of a supercell with an antisite pair (48 atoms, 5 defect positions): 32 s on 16 vCPUs (AMD EPYC).", "r²SCAN relaxation in a fixed cell, 6 runs (48 atoms, 3×3×3 k-mesh, spin-polarised): from 2.4 min to 5.0 min (both of those: 5 steps) on 16 vCPUs, summing to 20 min.", "r²SCAN single point, 16 runs (spin-polarised): from 20 s (12 atoms, 108 k-points) to 8.7 min (48 atoms, 210 k-points) on 16 vCPUs, summing to 40 min.", "Together these used 16 vCPU-hours.", "Its runs, timed or not, include those on the perfect crystal."]}}